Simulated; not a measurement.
{"formula": "Au3In", "space_group": "Pmmn", "property": "surface energy and work function", "of": {"face": "(0 0 1)", "termination": "2 Au, with AuIn at 0.87 Å beneath it as cut"}, "method": {"name": "r²SCAN on a slab", "program": "dft", "known_error": "In our r²SCAN tests, work functions were 0.2 eV too low on average and up to 0.7 (37 faces of 16 crystals), and five elements' mean surface energies within 21% of measurement; compounds' are untested."}, "notes": ["The surface stress is rough: in our test on one face of a metal, it went from 0.8 to 1.9 N/m with the mesh and the thickness.", "The cut breaks 28.2 Au–Au (2.92 to 3.01 Å) and 14.1 Au–In (2.98 Å) bonds per nm², for the two new faces together.", "The slab is bare and stoichiometric. A learned potential (PET-OMat) chose its cut and starting positions, from which r²SCAN relaxed it, with its middle held. A reconstruction may have been missed, and no other thickness was tried.", "The values leave out spin–orbit coupling."], "caution": "The crystal's structure or ground state is in some doubt; see the notes after the results.", "values": {"surface_energy_J_per_m2": 0.6, "work_function_eV": 4.9, "tensile_surface_stress_averaged_over_directions_N_per_m": 3.0, "outer_atoms_move_out_from_slab_middle_A": {"Au": -0.16}}, "structure": {"origin_choice": 2, "cell": {"a": 4.729, "b": 6.001, "c": 5.186}, "sites": [["Au", "2a", 0.25, 0.25, 0.1626], ["Au", "4e", 0.25, 0.0017, 0.6658], ["In", "2b", 0.25, 0.75, 0.1702]], "relaxed_in": "r²SCAN", "starting_structure": "a measured one from the Crystallography Open Database", "slab": {"atoms": 24, "thickness_A": 15.6, "surface_cell": {"a": 4.73, "b": 6.0, "gamma": 90.0}}}, "ground_state": {"method": "r²SCAN", "program": "dft", "energy_above_hull_meV_per_atom": 1, "magnetic_order": "none"}, "notes_on_the_results": {"notes": ["Another cut of this face gives 0.64 J/m².", "The remaining notes are on the crystal's structure and ground state.", "Learned potentials relaxed some other structures of this formula and put them higher, and DFT didn't calculate them, so one may still be lower."]}, "run_times": {"this_property": ["The learned potential PET-OMat, first guess at the structure, which DFT may not use (8 atoms): 9 s on 4 vCPUs (AMD EPYC).", "The learned potential PET-OMat, screening and relaxations of candidate slabs, 3 runs (at most 112 atoms): from 23 s (1 face) to 3.9 min (12 faces) on 16 vCPUs (AMD EPYC), summing to 6.5 min.", "r²SCAN relaxation in a fixed cell, 6 runs (cell with vacuum): from 87 s (24 atoms, 42 k-points, 4 steps) to 39 min (48 atoms, 32 k-points, 7 steps) on 16 vCPUs (AMD EPYC), summing to 63 min.", "r²SCAN single point, 10 runs: from 11 s (8 atoms, 1,404 k-points) to 5.3 min (48 atoms, 72 k-points, cell with vacuum) on 16 vCPUs, summing to 15 min.", "Together these used 22 vCPU-hours.", "These runs were for 6 cuts of its faces together."]}}